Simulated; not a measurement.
{"formula": "Mn2Pd9Te", "space_group": "P4/mmm", "property": "electric field gradients and quadrupole couplings", "method": {"name": "r²SCAN", "program": "our DFT code", "known_error": "In our tests on 74 crystals, none a known magnet or with a U, 83 quadrupole couplings lay typically 10% from the measured ones, but small ones can be far off, and in four salts with nearly degenerate d orbitals Fe's Mössbauer splittings were mostly 1.6 to 3 times too large."}, "notes": ["The gradients are for atoms at rest. Vzz is the tensor's principal value of largest size. A coupling is the size of eQVzz/h, for the isotope's tabulated quadrupole moment Q (Stone, IAEA, INDC(NDS)-0833, 2021). A site's number counts its element's sites in the structure's order.", "Spin–orbit coupling is left out, which can move the gradients at and beside Te. In our tests it moved some heavy elements' by next to nothing, and Bi's in Bi₂Se₃ by over half.", "The gradients are those of the magnetic state, whose order, uneven filling of the orbitals or slight distortion can give a site a gradient or an asymmetry that the structure's symmetry forbids. Where it makes a site's atoms differ, the largest is given. An NQR line leaves out the hyperfine field of that order, which would split it.", "The remaining notes are on the crystal's structure and ground state.", "r²SCAN can give a metal moments that are too large, or that the real one lacks, and can choose the wrong order."], "caution": "Some of these results are doubtful; see the notes after them.", "structure": {"cell": {"a": 3.947, "c": 11.911}, "sites": [["Mn", "2g", 0, 0, 0.3405], ["Pd", "1c", 0.5, 0.5, 0], ["Pd", "2e", 0, 0.5, 0.5], ["Pd", "2h", 0.5, 0.5, 0.3377], ["Pd", "4i", 0, 0.5, 0.1757], ["Te", "1a", 0, 0, 0]], "relaxed_in": "r²SCAN", "starting_structure": "a calculated one from the Alexandria database"}, "values": {"sites": {"Mn": {"Vzz_1e21_V_per_m2": 0.25, "asymmetry": 0.0, "Vzz_axis": "along c", "isotope": "55Mn", "quadrupole_coupling_size_MHz": 2.01, "highest_NQR_line_MHz": 0.602}, "Pd1": {"Vzz_1e21_V_per_m2": -8.3, "asymmetry": 0.0, "isotope": "105Pd", "quadrupole_coupling_size_MHz": 132, "highest_NQR_line_MHz": 39.7}, "Pd2": {"Vzz_1e21_V_per_m2": -2.01, "asymmetry": 0.01, "isotope": "105Pd", "quadrupole_coupling_size_MHz": 32.1, "highest_NQR_line_MHz": 9.64}, "Pd3": {"Vzz_1e21_V_per_m2": -2.11, "asymmetry": 0.0, "isotope": "105Pd", "quadrupole_coupling_size_MHz": 33.7, "highest_NQR_line_MHz": 10.1}, "Pd4": {"Vzz_1e21_V_per_m2": -5.66, "asymmetry": 0.22, "isotope": "105Pd", "quadrupole_coupling_size_MHz": 90.4, "highest_NQR_line_MHz": 26.9}, "Te": {"Vzz_1e21_V_per_m2": 8.47, "asymmetry": 0.0}}}, "ground_state": {"method": "r²SCAN", "program": "our DFT code", "energy_above_hull_meV_per_atom": 41, "magnetic_order": "ferromagnetic", "kind_of_order_is_decided_in_this_method": false}, "notes_on_the_results": {"notes": ["By Löwdin's projections, Mn's d orbitals hold 5.41 electrons, and dxy + dx²−y² − (dxz + dyz)/2 − dz² is 0.00, with z along the axis of Vzz. These counts move charge from anions to cations, so they compare only between sites with like neighbours, and to about 0.03 electron. A positive imbalance makes Vzz more positive, but uneven p orbitals, which aren't counted, often outweigh it.", "The gradient at Pd1, Pd2, Pd3 and Pd4 is what is left of large parts that cancel. In our repeats of gradients over 0.3 × 10²¹ V/m² that passed our other checks, our DFT code's and VASP's sizes differed by over a quarter at 3 of 36 sites of Pd and 12 of 55 of Pt.", "At Pd1, Pd2, Pd3, Pd4 and Te, a coarser mesh of k-points may change the gradient by up to a quarter, or by 0.04 × 10²¹ V/m² where it is small.", "The remaining notes are on the crystal's structure and ground state.", "The magnetic order is undecided, since the lowest states are too close to rank with confidence."]}, "run_times": {"this_property": ["Our DFT code, r²SCAN single point with electric field gradients, 2 runs (12 atoms, spin-polarised): 31 s (486 k-points) and 47 s (1,014 k-points) on 16 vCPUs (AMD EPYC).", "Our DFT code, r²SCAN single point (12 atoms, 648 k-points, spin-polarised): 49 s on 16 vCPUs (AMD EPYC).", "Together these used 34 vCPU-minutes."]}}